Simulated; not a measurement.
{"formula": "Cs2CuCrS4", "space_group": "C2/c", "property": "electric field gradients and quadrupole couplings", "method": {"name": "r²SCAN+rVV10", "program": "dft", "known_error": "In our tests on 74 crystals, none a known magnet or with a U, 83 quadrupole couplings lay typically 10% from the measured ones, but small ones can be far off, and in four salts with nearly degenerate d orbitals Fe's Mössbauer splittings were mostly 1.6 to 3 times too large."}, "notes": ["The gradients are for atoms at rest. Vzz is the tensor's principal value of largest size. A coupling is the size of eQVzz/h, for the isotope's tabulated quadrupole moment Q (Stone, IAEA, INDC(NDS)-0833, 2021). A site's number counts its element's sites in the structure's order.", "The gradients are those of the magnetic state, whose order, uneven filling of the orbitals or slight distortion can give a site a gradient or an asymmetry that the structure's symmetry forbids. Where it makes a site's atoms differ, the largest is given. An NQR line leaves out the hyperfine field of that order, which would split it.", "The remaining notes are on the crystal's structure and ground state.", "r²SCAN+rVV10 can choose the wrong magnetic order, or give one to a crystal that really has none."], "caution": "The crystal's structure or ground state is in some doubt; see the notes after the results.", "values": {"sites": {"Cs": {"Vzz_1e21_V_per_m2": 6.09, "asymmetry": 0.64, "isotope": "133Cs", "quadrupole_coupling_size_MHz": 0.505, "highest_NQR_line_MHz": 0.104}, "Cu": {"Vzz_1e21_V_per_m2": 0.83, "asymmetry": 0.75, "Vzz_axis": "at 88° to its shortest bond (to S)", "isotope": "63Cu", "quadrupole_coupling_size_MHz": 4.4, "highest_NQR_line_MHz": 2.4}, "Cr": {"Vzz_1e21_V_per_m2": 6.92, "asymmetry": 0.06, "isotope": "53Cr", "quadrupole_coupling_size_MHz": 25.1, "highest_NQR_line_MHz": 12.6}, "S1": {"Vzz_1e21_V_per_m2": -7.74, "asymmetry": 0.27, "isotope": "33S", "quadrupole_coupling_size_MHz": 13.0, "highest_NQR_line_MHz": 6.57}, "S2": {"Vzz_1e21_V_per_m2": -7.34, "asymmetry": 0.44, "isotope": "33S", "quadrupole_coupling_size_MHz": 12.3, "highest_NQR_line_MHz": 6.36}}}, "structure": {"cell": {"a": 14.192, "b": 5.305, "c": 13.302, "beta": 118.12}, "sites": [["Cs", "8f", 0.1747, 0.2353, 0.0952], ["Cu", "4e", 0, 0.9982, 0.25], ["Cr", "4e", 0, 0.4977, 0.25], ["S", "8f", 0.0613, 0.2699, 0.6618], ["S", "8f", 0.1277, 0.268, 0.3702]], "relaxed_in": "r²SCAN+rVV10", "starting_structure": "a calculated one from the Alexandria database"}, "ground_state": {"method": "r²SCAN+rVV10", "program": "dft", "energy_above_hull_meV_per_atom": 7, "magnetic_order": "antiferromagnetic"}, "notes_on_the_results": {"notes": ["By Löwdin's projections, Cu's d orbitals hold 9.62 electrons, and dxy + dx²−y² − (dxz + dyz)/2 − dz² is −0.02, with z along the axis of Vzz. These counts move charge from anions to cations, so they compare only between sites with like neighbours, and to about 0.03 electron. A positive imbalance makes Vzz more positive, but uneven p orbitals, which aren't counted, often outweigh it.", "The remaining notes are on the crystal's structure and ground state.", "The crystal's relaxation began in space group Fddd with 16 atoms in the primitive cell, and didn't keep that symmetry.", "Against the structure on which the magnetic orders were first compared, the lowest one's relaxation strains the crystal by up to 4.6% and shifts atoms by up to 0.78 Å.", "Calculated moments can open a gap as narrow as this crystal's in one that is really a metal, as r²SCAN's do in TaSe₂, though a real gap may also be wider."]}, "run_times": {"this_property": ["r²SCAN+rVV10 single point with electric field gradients (32 atoms, 180 k-points, spin-polarised): 5.8 min on 16 vCPUs (Intel Xeon).", "r²SCAN+rVV10 single point (32 atoms, 180 k-points, spin-polarised): 7.4 min on 16 vCPUs (Intel Xeon).", "Together these used 3.5 vCPU-hours."]}}